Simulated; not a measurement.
{"formula": "Y2FePdC", "space_group": "P4/mmm", "property": "magnetic moments under pressure", "method": {"name": "r²SCAN, from cells of slightly less and more volume with the shape and atoms relaxed, at 0 K", "program": "dft", "known_error": "In our tests of r²SCAN on three strongly magnetic metals, the net moment's fall with pressure was within 12% of the measured one in two of them, but three times too small in YFe₂, and in 29 crystals whose d ln m/d ln V was 1 or more, another meta-GGA found no magnetic order in half, and typically differed by a factor of two in the rest."}, "notes": ["The remaining notes are on the crystal's structure and ground state.", "r²SCAN puts the magnetic metals Cr, Fe and Co too low in energy beside many of their compounds, so one that has been made can seem unstable, most of all where that element is among its competing phases.", "r²SCAN can give a metal moments that are too large, or that the real one lacks, and can choose the wrong order."], "values": {"log_moment_slope_with_log_volume": 1.06, "hydrostatic_bulk_modulus_GPa": 106}, "structure": {"cell": {"a": 4.959, "c": 3.69}, "sites": [["Y", "2e", 0, 0.5, 0.5], ["Fe", "1a", 0, 0, 0], ["Pd", "1c", 0.5, 0.5, 0], ["C", "1b", 0, 0, 0.5]], "relaxed_in": "r²SCAN", "starting_structure": "a calculated one from the Alexandria database"}, "ground_state": {"method": "r²SCAN", "program": "dft", "energy_above_hull_meV_per_atom": 40, "magnetic_order": "antiferromagnetic"}, "notes_on_the_results": {"notes": ["With 2% less and more volume (steps of 0.02 in ln V), and the shape and atoms relaxed, in the same magnetic order, the pressure changes by +2.21 and −2.04 GPa, which is a bulk modulus of 106 GPa. Each 1% of volume changes a by 0.36% and c by 0.28%.", "The integral of the spin density's size, which is 0.58 μB per atom, changes by −2.17% when squeezed and by +2.07% when stretched, so d ln m/d ln V is 1.06."]}, "run_times": {"this_property": ["r²SCAN relaxation in a fixed cell, 5 runs (10 atoms, 490 k-points, spin-polarised, 1 step): 12 to 18 s each on 16 vCPUs, summing to 76 s."]}}